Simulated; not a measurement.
{"formula": "Sr2Cu3AuGe4", "space_group": "P-4m2", "property": "orbital make-up of the electronic states", "method": {"name": "r²SCAN, with Löwdin's projections of the states", "program": "our DFT code", "known_error": "In our tests on 61 crystals, our DFT code and VASP agreed within 0.05 eV on a centre and 1 point on a share nine times in ten, but another choice of orbitals often changes a share by 10 to 60% of itself, and typically moves a centre by 0.1 eV, or by 0.3 for an early metal's d and 0.7 for a metal's p."}, "notes": ["Our DFT code projects the states on free atoms' orbitals, made orthogonal by Löwdin's method, and our own script averages over energy, so counts and shares are approximate.", "A shell's centre is the mean energy of the middle 80% of its filled states, over all its element's atoms, and its marks are the means around their 10% and 90% points. Its count includes its share of the bonds, so a formally empty shell has one too.", "Energies are from the Fermi level, and states are counted down to −12 eV, or −17 for Ge 4s and Ge 4p. A shell may have gaps between its marks, so its centre is a mean and needn't be a level. Weight in a distant band can pull a mark far out, and the centre too.", "Densities of states are of both spins, and are converged to about 5%, except beside narrow peaks and in dips. Those at the Fermi level are averaged over about 0.1 eV, so beside a steep edge they take in its tail.", "The rest of the states lies in shells that aren't named, such as most elements' outer s, or in no orbital, as between the atoms. Most metals' empty p shells aren't projected on, so their neighbours' counts and shares take in part of that weight.", "The empty d shell of Sr is projected on for the shares, and not for the counts.", "The d shell of Sr is wide enough to take in part of the neighbours' states, so its weight at the Fermi level can be too high.", "These states are calculated without spin–orbit coupling, which would split Au 5d."], "values": {"filled_shells": {"Cu 3d": {"electrons_per_atom": 9.7, "centre_eV": -3.27, "lower_mark_eV": -4.1, "upper_mark_eV": -2.3}, "Au 5d": {"electrons_per_atom": 9.6, "centre_eV": -5.16, "lower_mark_eV": -6.1, "upper_mark_eV": -3.3}, "Ge 4s": {"electrons_per_atom": 1.6, "centre_eV": -8.45, "lower_mark_eV": -10.5, "upper_mark_eV": -2.6}, "Ge 4p": {"electrons_per_atom": 3.3, "centre_eV": -2.85, "lower_mark_eV": -6.1, "upper_mark_eV": -0.5}}, "states_at_the_fermi_level_per_eV_per_atom": 0.38, "mean_states_per_eV_per_atom_in_ranges_from_the_fermi_level": {"−1.5 to 0 eV": 0.47, "−0.3 to 0 eV": 0.41, "0 to 0.3 eV": 0.36, "0 to 1.5 eV": 0.3}, "shares_at_the_fermi_level_percent": {"Ge 4p": 53, "Sr 4d": 18, "Cu 3d": 11, "Ge 4s": 6, "Au 5d": 4, "the rest": 8}, "states_at_the_fermi_level_per_eV_per_atom_of_its_element": {"Sr 4d": 0.35, "Cu 3d": 0.14, "Au 5d": 0.16, "Ge 4s": 0.057, "Ge 4p": 0.51}}, "structure": {"cell": {"a": 4.309, "c": 10.298}, "sites": [["Sr", "2g", 0, 0.5, 0.2516], ["Cu", "1a", 0, 0, 0], ["Cu", "2g", 0, 0.5, 0.6239], ["Au", "1b", 0.5, 0.5, 0], ["Ge", "1c", 0.5, 0.5, 0.5], ["Ge", "1d", 0, 0, 0.5], ["Ge", "2g", 0, 0.5, 0.8631]], "relaxed_in": "r²SCAN", "starting_structure": "a calculated one from the Alexandria database"}, "ground_state": {"method": "r²SCAN", "program": "our DFT code", "energy_above_hull_meV_per_atom": 53, "magnetic_order": "none"}, "notes_on_the_results": {"notes": ["Within 1.5 eV of the Fermi level the density of states, per eV and atom and averaged over about 0.1 eV, is highest (0.55) at −1.20 eV. Within 1.5 eV of the Fermi level it is lowest (0.20) at the upper end of that range."]}, "run_times": {"this_property": ["Our DFT code, r²SCAN single point with density of states, 2 runs (10 atoms, 256 k-points, 1,575-point k-mesh for the density of states): 31 to 35 s each on 16 vCPUs (AMD EPYC).", "Of these, the runs added for the analysis of the shells (methods run: r²SCAN) used 9.3 vCPU-minutes.", "Of these, the runs added for the analysis of the Fermi level (methods run: r²SCAN) used 8.3 vCPU-minutes.", "A calculation may also rest on runs that weren't added for it."]}}